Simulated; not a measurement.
{"formula": "YRh2Ge", "space_group": "I4/mmm", "property": "plasma frequency and Fermi velocity", "method": {"name": "r²SCAN", "program": "The DFT code and BoltzTraP2 26.3.1", "known_error": "In our tests on 28 metals, its plasma frequencies missed the measured ones by 13% in the median and were mostly too high, most of all in the magnets Fe and FeSn, at 1.7 and 2.6 times the measured."}, "notes": ["BoltzTraP2 interpolated the bands from 288 irreducible k-points. The sums over the Fermi surface are at 300 K, without spin–orbit coupling. The plasma frequency is Drude's, unscreened. All electrons are taken to have one mean free path λ, which isn't calculated. Correlations that make electrons heavier are left out."], "caution": "The crystal's structure or ground state is in some doubt; see the notes after the results.", "values": {"plasma_frequency_eV": 4.79, "rms_fermi_velocity_1e5_m_per_s": 7.35, "resistivity_times_mean_free_path_1e-16_ohm_m2": 16.1, "lowest_plasma_frequency_eV": 2.34, "highest_plasma_frequency_eV": 7.61, "resistivity_times_mean_free_path_along_best_axis_1e-16_ohm_m2": 6.43, "resistivity_times_mean_free_path_along_worst_axis_1e-16_ohm_m2": 64.0}, "structure": {"cell": {"a": 4.323, "c": 7.075}, "sites": [["Y", "2a", 0, 0, 0], ["Rh", "4d", 0, 0.5, 0.25], ["Ge", "2b", 0, 0, 0.5]], "relaxed_in": "r²SCAN", "starting_structure": "a guess, made by putting other elements into a known structure and scaling its cell"}, "ground_state": {"method": "r²SCAN", "program": "dft", "energy_above_hull_meV_per_atom": 197, "magnetic_order": "none", "kind_of_order_is_decided_in_this_method": false}, "notes_on_the_results": {"notes": ["The plasma frequency is 2.34 eV in the ab plane and 7.61 along c, with a root mean square of 4.79. On their own k-mesh, these sums have 0.27 states per eV and atom at the Fermi level.", "The resistivity times λ is 64.0 × 10⁻¹⁶ Ω m² in the ab plane and 6.43 along c, with a harmonic mean of 16.1.", "The remaining notes are on the crystal's structure and ground state.", "The crystal's relaxation began in space group Fm-3m with 4 atoms in the primitive cell, and didn't keep that symmetry.", "The crystal lies 197 meV per atom above another structure of this formula, one from the Materials Project in space group P6_3/mmc.", "A rougher run with a net moment of 1 μB held in the primitive cell lay 6.3 meV per atom lower, so a state with moments probably lies lower."]}, "run_times": {"this_property": ["r²SCAN single point with band energies, 3 runs (4 atoms, 9×9×9 k-mesh): from 8 s (bands at 114 k-points) to 11 s (bands at 320 k-points) on 4 vCPUs (AMD EPYC), summing to 27 s.", "BoltzTraP2, band interpolation and Boltzmann transport, 2 runs (4 atoms, 4 bands): 9 s (288 irreducible k-points) and 12 s (114 irreducible k-points) on 4 vCPUs (AMD EPYC).", "Together these used 3.2 vCPU-minutes."]}}